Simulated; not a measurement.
{"formula": "C16H14Cl2N4OZn", "space_group": "P-1", "property": "electric field gradients and quadrupole couplings", "method": {"name": "r²SCAN+rVV10", "program": "dft", "known_error": "In our tests on 74 crystals, 83 quadrupole couplings of various elements lay typically 10% from the measured ones, and within 25% four times in five, though small ones can be far off."}, "notes": ["The gradients are for atoms at rest. Vzz is the tensor's principal value of largest size. A coupling is the size of eQVzz/h, for the isotope's tabulated quadrupole moment Q (Stone, IAEA, INDC(NDS)-0833, 2021). A site's number counts its element's sites in the structure's order.", "Our tests had no ²H, and no ¹⁴N in a molecule. Where water or a CH₃, NH₃ or NH₄ group turns, a measured coupling is an average, and can be far smaller.", "The remaining notes are on the crystal's structure and ground state.", "In a crystal of molecules, the gap in r²SCAN+rVV10 was typically 35 to 45% narrower than by G₀W₀ in our tests."], "caution": "Some of these results are doubtful; see the notes after them.", "values": {"sites": {"Zn": {"Vzz_1e21_V_per_m2": 4.2, "asymmetry": 0.97, "isotope": "67Zn", "quadrupole_coupling_size_MHz": 12.4, "highest_NQR_line_MHz": 3.3}, "C1": {"Vzz_1e21_V_per_m2": -2.58, "asymmetry": 0.39}, "C2": {"Vzz_1e21_V_per_m2": -2.39, "asymmetry": 0.2}, "C3": {"Vzz_1e21_V_per_m2": 4.18, "asymmetry": 0.51}, "C4": {"Vzz_1e21_V_per_m2": 2.55, "asymmetry": 0.08}, "C5": {"Vzz_1e21_V_per_m2": 3.09, "asymmetry": 0.18}, "C6": {"Vzz_1e21_V_per_m2": -2.77, "asymmetry": 0.71}, "C7": {"Vzz_1e21_V_per_m2": -3.0, "asymmetry": 0.19}, "C8": {"Vzz_1e21_V_per_m2": 3.14, "asymmetry": 0.21}, "C9": {"Vzz_1e21_V_per_m2": 1.68, "asymmetry": 0.6}, "C10": {"Vzz_1e21_V_per_m2": -3.14, "asymmetry": 0.26}, "C11": {"Vzz_1e21_V_per_m2": -2.39, "asymmetry": 0.73}, "C12": {"Vzz_1e21_V_per_m2": 2.0, "asymmetry": 0.29}, "C13": {"Vzz_1e21_V_per_m2": -3.82, "asymmetry": 0.72}, "C14": {"Vzz_1e21_V_per_m2": -1.57, "asymmetry": 0.19}, "C15": {"Vzz_1e21_V_per_m2": 1.5, "asymmetry": 0.37}, "C16": {"Vzz_1e21_V_per_m2": -3.4, "asymmetry": 0.29}, "O": {"Vzz_1e21_V_per_m2": 17.9, "asymmetry": 0.68, "isotope": "17O", "quadrupole_coupling_size_MHz": 11.1, "highest_NQR_line_MHz": 3.08}, "N1": {"Vzz_1e21_V_per_m2": 8.15, "asymmetry": 0.32, "isotope": "14N", "quadrupole_coupling_size_MHz": 4.03, "highest_NQR_line_MHz": 3.35}, "N2": {"Vzz_1e21_V_per_m2": 7.82, "asymmetry": 0.56, "isotope": "14N", "quadrupole_coupling_size_MHz": 3.87, "highest_NQR_line_MHz": 3.44}, "N3": {"Vzz_1e21_V_per_m2": -7.33, "asymmetry": 0.57, "isotope": "14N", "quadrupole_coupling_size_MHz": 3.62, "highest_NQR_line_MHz": 3.23}, "N4": {"Vzz_1e21_V_per_m2": -7.7, "asymmetry": 0.58, "isotope": "14N", "quadrupole_coupling_size_MHz": 3.81, "highest_NQR_line_MHz": 3.41}, "H1": {"Vzz_1e21_V_per_m2": 3.03, "asymmetry": 0.01, "isotope": "2H", "quadrupole_coupling_size_MHz": 0.209, "highest_NQR_line_MHz": 0.158}, "H2": {"Vzz_1e21_V_per_m2": 2.69, "asymmetry": 0.07, "isotope": "2H", "quadrupole_coupling_size_MHz": 0.186, "highest_NQR_line_MHz": 0.143}, "H3": {"Vzz_1e21_V_per_m2": 2.88, "asymmetry": 0.06, "isotope": "2H", "quadrupole_coupling_size_MHz": 0.199, "highest_NQR_line_MHz": 0.152}, "H4": {"Vzz_1e21_V_per_m2": 2.8, "asymmetry": 0.08, "isotope": "2H", "quadrupole_coupling_size_MHz": 0.193, "highest_NQR_line_MHz": 0.149}, "H5": {"Vzz_1e21_V_per_m2": 2.83, "asymmetry": 0.07, "isotope": "2H", "quadrupole_coupling_size_MHz": 0.196, "highest_NQR_line_MHz": 0.15}, "H6": {"Vzz_1e21_V_per_m2": 2.88, "asymmetry": 0.04, "isotope": "2H", "quadrupole_coupling_size_MHz": 0.199, "highest_NQR_line_MHz": 0.152}, "H7": {"Vzz_1e21_V_per_m2": 2.87, "asymmetry": 0.07, "isotope": "2H", "quadrupole_coupling_size_MHz": 0.199, "highest_NQR_line_MHz": 0.152}, "H8": {"Vzz_1e21_V_per_m2": 2.62, "asymmetry": 0.06, "isotope": "2H", "quadrupole_coupling_size_MHz": 0.181, "highest_NQR_line_MHz": 0.138}, "H9": {"Vzz_1e21_V_per_m2": 2.86, "asymmetry": 0.07, "isotope": "2H", "quadrupole_coupling_size_MHz": 0.198, "highest_NQR_line_MHz": 0.152}, "H10": {"Vzz_1e21_V_per_m2": 2.82, "asymmetry": 0.07, "isotope": "2H", "quadrupole_coupling_size_MHz": 0.195, "highest_NQR_line_MHz": 0.15}, "H11": {"Vzz_1e21_V_per_m2": 2.48, "asymmetry": 0.06, "isotope": "2H", "quadrupole_coupling_size_MHz": 0.171, "highest_NQR_line_MHz": 0.131}, "H12": {"Vzz_1e21_V_per_m2": 2.91, "asymmetry": 0.07, "isotope": "2H", "quadrupole_coupling_size_MHz": 0.201, "highest_NQR_line_MHz": 0.155}, "H13": {"Vzz_1e21_V_per_m2": 3.01, "asymmetry": 0.05, "isotope": "2H", "quadrupole_coupling_size_MHz": 0.208, "highest_NQR_line_MHz": 0.159}, "H14": {"Vzz_1e21_V_per_m2": 2.92, "asymmetry": 0.09, "isotope": "2H", "quadrupole_coupling_size_MHz": 0.202, "highest_NQR_line_MHz": 0.156}, "Cl1": {"Vzz_1e21_V_per_m2": 12.9, "asymmetry": 0.07, "Vzz_axis": "towards a neighbouring Zn", "isotope": "35Cl", "quadrupole_coupling_size_MHz": 25.5, "highest_NQR_line_MHz": 12.8}, "Cl2": {"Vzz_1e21_V_per_m2": 11.3, "asymmetry": 0.11, "Vzz_axis": "towards a neighbouring Zn", "isotope": "35Cl", "quadrupole_coupling_size_MHz": 22.2, "highest_NQR_line_MHz": 11.1}}}, "structure": {"cell": {"a": 8.149, "b": 8.918, "c": 11.729, "alpha": 96.39, "beta": 96.25, "gamma": 103.82}, "sites": [["Zn", "2i", 0.1792, 0.1468, 0.1441], ["C", "2i", 0.1003, 0.6415, 0.2618], ["C", "2i", 0.1612, 0.5842, 0.3389], ["C", "2i", 0.2351, 0.5156, 0.4321], ["C", "2i", 0.2362, 0.0366, 0.4979], ["C", "2i", 0.2976, 0.1611, 0.5861], ["C", "2i", 0.3109, 0.8678, 0.0548], ["C", "2i", 0.3146, 0.5947, 0.7853], ["C", "2i", 0.3183, 0.031, 0.4001], ["C", "2i", 0.3785, 0.4849, 0.8373], ["C", "2i", 0.4291, 0.0777, 0.8493], ["C", "2i", 0.4439, 0.4602, 0.1523], ["C", "2i", 0.4462, 0.275, 0.5811], ["C", "2i", 0.449, 0.8474, 0.7154], ["C", "2i", 0.4609, 0.1476, 0.3904], ["C", "2i", 0.463, 0.8213, 0.0611], ["C", "2i", 0.4707, 0.7328, 0.5158], ["O", "2i", 0.3232, 0.6299, 0.5291], ["N", "2i", 0.3227, 0.9884, 0.1365], ["N", "2i", 0.4011, 0.3262, 0.1958], ["N", "2i", 0.4496, 0.7056, 0.767], ["N", "2i", 0.4832, 0.0195, 0.1951], ["H", "2i", 0.0461, 0.6918, 0.193], ["H", "2i", 0.1355, 0.4364, 0.4673], ["H", "2i", 0.1239, 0.9455, 0.5037], ["H", "2i", 0.1859, 0.6024, 0.7593], ["H", "2i", 0.1937, 0.8223, -0.0041], ["H", "2i", 0.2302, 0.1702, 0.6603], ["H", "2i", 0.2692, 0.9347, 0.3308], ["H", "2i", 0.3194, 0.4464, 0.4002], ["H", "2i", 0.3059, 0.3807, 0.8648], ["H", "2i", 0.2965, 0.0635, 0.8169], ["H", "2i", 0.3143, 0.8437, 0.6922], ["H", "2i", 0.3446, 0.509, 0.1156], ["H", "2i", 0.4926, 0.7287, 0.0069], ["H", "2i", 0.4959, 0.3677, 0.6529], ["Cl", "2i", 0.0085, 0.8369, 0.7354], ["Cl", "2i", 0.1066, 0.1896, 0.9625]], "relaxed_in": "r²SCAN+rVV10", "starting_structure": "a measured one from the Crystallography Open Database"}, "ground_state": {"method": "r²SCAN+rVV10", "program": "dft", "energy_above_hull_meV_per_atom": 321, "magnetic_order": "none"}, "notes_on_the_results": {"notes": ["By Löwdin's projections, Cl1's p orbital along the axis of Vzz holds 1.79 electrons, and the two across it 1.96 each on average; Cl2's p orbital along the axis of Vzz holds 1.81 electrons, and the two across it 1.95 each on average. These counts move charge from anions to cations, so they compare only between sites with like neighbours, and to about 0.03 electron. In our tests an imbalance of under 0.2 electron followed the gradient poorly.", "Where the asymmetry is near 1, Vzz's sign and axis say little."]}, "run_times": {"this_property": ["r²SCAN+rVV10 single point with electric field gradients (76 atoms, 60 k-points): 48 s on 16 vCPUs (Intel Xeon).", "r²SCAN+rVV10 single point (76 atoms, 60 k-points): 55 s on 16 vCPUs (AMD EPYC).", "Together these used 27 vCPU-minutes."]}}